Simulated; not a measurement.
{"formula": "YHfCu2Ga2", "space_group": "P-6m2", "property": "orbital make-up of the electronic states", "method": {"name": "r²SCAN, with Löwdin's projections of the states", "program": "our DFT code", "known_error": "In our tests on 61 crystals, our DFT code and VASP agreed within 0.05 eV on a centre and 1 point on a share nine times in ten, but another choice of orbitals often changes a share by 10 to 60% of itself, and typically moves a centre by 0.1 eV, or by 0.3 for an early metal's d and 0.7 for a metal's p."}, "notes": ["Our DFT code projects the states on free atoms' orbitals, made orthogonal by Löwdin's method, and our own script averages over energy, so counts and shares are approximate.", "A shell's centre is the mean energy of the middle 80% of its filled states, over all its element's atoms, and its marks are the means around their 10% and 90% points. Its count includes its share of the bonds, so a formally empty shell has one too.", "Energies are from the Fermi level, and states are counted down to −12 eV, or −17 for Y 4d, Hf 5d, Ga 4s and Ga 4p. A shell may have gaps between its marks, so its centre is a mean and needn't be a level. Weight in a distant band can pull a mark far out, and the centre too.", "Densities of states are of both spins, and are converged to about 5%, except beside narrow peaks and in dips. Those at the Fermi level are averaged over about 0.1 eV, so beside a steep edge they take in its tail.", "The rest of the states lies in shells that aren't named, such as most elements' outer s, or in no orbital, as between the atoms. Most metals' empty p shells aren't projected on, so their neighbours' counts and shares take in part of that weight.", "The d shell of Y is wide enough to take in part of the neighbours' states, so its weight in the filled states and at the Fermi level can be too high.", "These states are calculated without spin–orbit coupling, which would split Hf 5d."], "caution": "The crystal's structure or ground state is in some doubt; see the notes after the results.", "structure": {"cell": {"a": 4.223, "c": 6.866}, "sites": [["Y", "1a", 0, 0, 0], ["Hf", "1b", 0, 0, 0.5], ["Cu", "2h", "1/3", "2/3", 0.3031], ["Ga", "2i", "2/3", "1/3", 0.2747]], "relaxed_in": "r²SCAN", "starting_structure": "a calculated one from the Open Quantum Materials Database"}, "values": {"filled_shells": {"Y 4d": {"electrons_per_atom": 2.0, "centre_eV": -2.09, "lower_mark_eV": -6.2, "upper_mark_eV": -0.2}, "Hf 5d": {"electrons_per_atom": 3.2, "centre_eV": -2.44, "lower_mark_eV": -6.2, "upper_mark_eV": -0.3}, "Cu 3d": {"electrons_per_atom": 9.6, "centre_eV": -3.47, "lower_mark_eV": -4.1, "upper_mark_eV": -2.6}, "Ga 4s": {"electrons_per_atom": 1.2, "centre_eV": -6.74, "lower_mark_eV": -8.7, "upper_mark_eV": -2.7}, "Ga 4p": {"electrons_per_atom": 2.6, "centre_eV": -2.53, "lower_mark_eV": -5.7, "upper_mark_eV": -0.7}}, "states_at_the_fermi_level_per_eV_per_atom": 0.42, "mean_states_per_eV_per_atom_in_ranges_from_the_fermi_level": {"−1.5 to 0 eV": 0.59, "−0.3 to 0 eV": 0.57, "0 to 0.3 eV": 0.49, "0 to 1.5 eV": 0.41}, "shares_at_the_fermi_level_percent": {"Hf 5d": 32, "Y 4d": 31, "Ga 4p": 17, "Cu 3d": 8, "Ga 4s": 1, "the rest": 11}, "states_at_the_fermi_level_per_eV_per_atom_of_its_element": {"Y 4d": 0.8, "Hf 5d": 0.81, "Cu 3d": 0.097, "Ga 4s": 0.011, "Ga 4p": 0.22}}, "ground_state": {"method": "r²SCAN", "program": "our DFT code", "energy_above_hull_meV_per_atom": 6, "magnetic_order": "ferromagnetic"}, "notes_on_the_results": {"notes": ["Within 1.5 eV of the Fermi level the density of states, per eV and atom and averaged over about 0.1 eV, is highest (0.77) at −0.90 eV. It stays above half of that from −1.93 to +0.53 eV, which reaches beyond those 1.5 eV. Within 1.5 eV of the Fermi level it is lowest (0.25) at +1.00 eV.", "The remaining notes are on the crystal's structure and ground state.", "DFT often gives a metal weak moments that the real one lacks, so this one's may not be real."]}, "run_times": {"this_property": ["Our DFT code, r²SCAN single point with density of states (6 atoms, 500 k-points, 3,240-point k-mesh for the density of states, spin-polarised): 46 s on 16 vCPUs (AMD EPYC)."]}}